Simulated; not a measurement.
{"formula": "CsAg2AuS2", "space_group": "C2/m", "property": "effective masses", "method": {"name": "r²SCAN+rVV10 without spin–orbit coupling or phonons, as the bare bands' conductivity masses, averaged over each edge's carriers at 300 K", "program": "The DFT code and BoltzTraP2 26.3.1", "known_error": "In our tests against HSE06 with spin–orbit coupling, r²SCAN's mean masses were 8% off for the electrons of 12 semiconductors and 13% off for the holes of nine, which were mostly too light."}, "notes": ["A carrier's mass is the harmonic mean over directions.", "The distance to the next band is the least at one k-point, among the states within 0.1 eV of the edge.", "Spin–orbit coupling on its heavy atoms can change the masses markedly.", "Coordinates of k are in the reciprocal axes of the conventional cell.", "The remaining notes are on the crystal's structure and ground state.", "r²SCAN+rVV10 puts Cu's and Ag's filled d levels too high, so such a compound's gap is typically 0.6 to 1.1 eV too narrow, and can close."], "structure": {"cell": {"a": 10.511, "b": 5.871, "c": 5.5, "beta": 92.16}, "sites": [["Cs", "2a", 0, 0, 0], ["Ag", "4f", 0.25, 0.25, 0.5], ["Au", "2d", 0, 0.5, 0.5], ["S", "4i", 0.3353, 0, 0.2043]], "relaxed_in": "r²SCAN+rVV10", "starting_structure": "a calculated one from the Open Quantum Materials Database"}, "values": {"electron_mass_mₑ": 0.54, "electron_masses_by_direction_mₑ": {"at 5° from [101]": 0.4, "along b": 0.58, "at 30° from [10−1]": 0.73}, "electron_density_of_states_mass_mₑ": 1.0, "effective_density_of_conduction_states_at_300_K_per_cm3": 2.5e+19, "conduction_bottom_at": "zone-boundary point k = (0.5, 0.5, 0)", "distance_to_the_next_conduction_band_eV": 0.51, "hole_mass_mₑ": 0.57, "hole_masses_by_direction_mₑ": {"along b": 0.4, "along [101]": 0.51, "at 26° from c": 1.3}, "hole_density_of_states_mass_mₑ": 0.61, "effective_density_of_valence_states_at_300_K_per_cm3": 1.2e+19, "valence_top_at": "zone-boundary point k = (0, 0, 0.5)", "distance_to_the_next_valence_band_eV": 0.18}, "ground_state": {"method": "r²SCAN+rVV10", "program": "dft", "energy_above_hull_meV_per_atom": 5, "magnetic_order": "none"}, "run_times": {"this_property": ["r²SCAN+rVV10 single point with band energies (6 atoms, 50 k-points, bands at 86 k-points): 11 s on 4 vCPUs (AMD EPYC).", "r²SCAN+rVV10 single point with band energies, 4 runs (6 atoms, 50 k-points): from 7 s (bands at 259 k-points) to 10 s (bands at 320 k-points) on 16 vCPUs (AMD EPYC), summing to 32 s.", "BoltzTraP2, band interpolation and Boltzmann transport (6 atoms, 3 bands, 581 irreducible k-points): 5 s on 4 vCPUs (Intel Xeon).", "Together these used 9.6 vCPU-minutes."]}}